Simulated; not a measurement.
{"formula": "PdZnAl", "space_group": "I4mm", "property": "plasma frequency and Fermi velocity", "method": {"name": "r²SCAN", "program": "The DFT code and BoltzTraP2 26.3.1", "known_error": "In our tests on 28 metals, its plasma frequencies missed the measured ones by 13% in the median and were mostly too high, most of all in the magnets Fe and FeSn, at 1.7 and 2.6 times the measured."}, "notes": ["BoltzTraP2 interpolated the bands from 444 irreducible k-points. The sums over the Fermi surface are at 300 K, without spin–orbit coupling. The plasma frequency is Drude's, unscreened. All electrons are taken to have one mean free path λ, which isn't calculated. Correlations that make electrons heavier are left out."], "structure": {"cell": {"a": 3.18, "c": 8.419}, "sites": [["Pd", "2a", 0, 0, 0], ["Zn", "2a", 0, 0, 0.3303], ["Al", "2a", 0, 0, 0.6577]], "relaxed_in": "r²SCAN", "starting_structure": "a calculated one from the Alexandria database"}, "values": {"plasma_frequency_eV": 6.9, "rms_fermi_velocity_1e5_m_per_s": 9.73, "resistivity_times_mean_free_path_1e-16_ohm_m2": 10.5, "lowest_plasma_frequency_eV": 5.81, "highest_plasma_frequency_eV": 7.39, "resistivity_times_mean_free_path_along_best_axis_1e-16_ohm_m2": 9.25, "resistivity_times_mean_free_path_along_worst_axis_1e-16_ohm_m2": 14.2}, "ground_state": {"method": "r²SCAN", "program": "dft", "energy_above_hull_meV_per_atom": 68, "magnetic_order": "none"}, "notes_on_the_results": {"notes": ["The plasma frequency is 7.39 eV in the ab plane and 5.81 along c, with a root mean square of 6.90. On their own k-mesh, these sums have 0.27 states per eV and atom at the Fermi level.", "The resistivity times λ is 9.25 × 10⁻¹⁶ Ω m² in the ab plane and 14.2 along c, with a harmonic mean of 10.5."]}, "run_times": {"this_property": ["r²SCAN single point with band energies, 3 runs (3 atoms, 972 k-points): from 11 s (bands at 161 k-points) to 15 s (bands at 320 k-points) on 4 vCPUs (Intel Xeon), summing to 40 s.", "BoltzTraP2, band interpolation and Boltzmann transport, 2 runs (3 atoms, 2 bands): 6 s (161 irreducible k-points) and 6 s (444 irreducible k-points) on 4 vCPUs (AMD EPYC).", "Together these used 3.5 vCPU-minutes."]}}